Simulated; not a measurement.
{"formula": "AmP3O9", "space_group": "C222_1", "property": "Bader charges", "method": {"name": "r²SCAN, with Bader's analysis of the density", "program": "our DFT code", "known_error": "In our tests on over 100 crystals, our DFT code's and VASP's mean charges of an element differed by 0.01 e in the median, and by about 0.3 e at most, in perchlorates, where our DFT code's match a calculation with all the electrons."}, "notes": ["Sites are numbered by element in the order of the structure's list, and are given only where an element's atoms differ by 0.05 e or more.", "A Bader charge is not an oxidation state: in a salt it's usually smaller, and in an alloy it also counts how the atoms share the space.", "Our own script averages the atoms' charges, and gives any maximum of the density on a bond between two like atoms of a non-metal or metalloid to those atoms.", "The values leave out spin–orbit coupling.", "The remaining notes are on the crystal's structure and ground state.", "Nearly all the compounds of Am from which the hull is built are copies of like elements' compounds, so a missing competing phase is likelier than usual.", "A partly filled 5f shell has several states in r²SCAN, and a calculation can end in one that is up to 0.1 eV per atom above the lowest, with another gap and another ranking of the magnetic orders. In our tests against measurement, r²SCAN bound trivalent americium too weakly, by about 0.8 eV for each Am atom, and tetravalent by 0.4. So it can make americium divalent where it really isn't.", "The ground state's moments on americium are the spins alone, without the orbital moments that spin–orbit coupling brings. In trivalent americium, the usual kind, the orbital moment cancels the spin, so americium may really have no moment.", "r²SCAN puts the filled 5f levels of americium too high and the empty ones too low, so the real gap may be much wider than r²SCAN's, as it was by 1.5 to 2 eV in our tests of three dioxides.", "With spin–orbit coupling a gap in r²SCAN is usually too narrow, so it needn't be nearer the real one than the gap without.", "r²SCAN can choose the wrong magnetic order, or give one to a crystal that really has none."], "caution": "The crystal's structure or ground state is in some doubt; see the notes after the results.", "structure": {"cell": {"a": 8.554, "b": 11.169, "c": 7.33}, "sites": [["Am", "4a", 0.1253, 0, 0], ["P", "4a", 0.7458, 0, 0], ["P", "8c", 0.0117, 0.3242, 0.5471], ["O", "4b", 0, 0.6247, 0.25], ["O", "8c", 0.0179, 0.1938, 0.959], ["O", "8c", 0.1345, 0.3909, 0.0451], ["O", "8c", 0.1578, 0.3712, 0.4648], ["O", "8c", 0.1577, 0.0211, 0.3318]], "relaxed_in": "r²SCAN", "starting_structure": "a guess, made by putting other elements into another crystal's structure, with its cell estimated from like compounds, by learned potentials and a fit to DFT's volumes"}, "values": {"mean_charges_e": {"Am": 2.34, "P": 3.89, "O": -1.56}, "charges_of_unlike_sites_e": {"O1": -1.62, "O2": -1.53, "O3": -1.61, "O4": -1.52, "O5": -1.53}, "mean_basin_volumes_Å3": {"Am": 17.4, "P": 2.9, "O": 16.2}}, "ground_state": {"method": "r²SCAN", "program": "our DFT code", "energy_above_hull_meV_per_atom": 0, "magnetic_order": "antiferromagnetic", "kind_of_order_is_decided_in_this_method": false}, "notes_on_the_results": {"notes": ["The basins leave out 2% of the cell, where the density is under 0.001 electrons per bohr³.", "The remaining notes are on the crystal's structure and ground state.", "The magnetic order is undecided, since the lowest states are too close to rank with confidence."]}, "run_times": {"this_property": ["Our DFT code, r²SCAN single point with Bader charges (26 atoms, 128 k-points, spin-polarised): 2.7 min on 16 vCPUs (Intel Xeon)."]}}